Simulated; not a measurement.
{"formula": "AgIn2", "space_group": "I4_1/amd", "property": "plasma frequency and Fermi velocity", "method": {"name": "r²SCAN", "program": "Our DFT code and BoltzTraP2 26.3.1", "known_error": "In our tests on 28 metals, its plasma frequencies missed the measured ones by 13% in the median and were mostly too high, most of all in the magnets Fe and FeSn, at 1.7 and 2.6 times the measured."}, "notes": ["BoltzTraP2 interpolated the bands from 416 irreducible k-points. The sums over the Fermi surface are at 300 K, without spin–orbit coupling. The plasma frequency is Drude's, unscreened. All electrons are taken to have one mean free path λ, which isn't calculated. Correlations that make electrons heavier are left out."], "caution": "The crystal's structure or ground state is in some doubt; see the notes after the results.", "structure": {"origin_choice": 2, "cell": {"a": 3.192, "c": 26.499}, "sites": [["Ag", "4a", 0, 0.75, 0.125], ["In", "8e", 0, 0.25, 0.3007]], "relaxed_in": "r²SCAN", "starting_structure": "a calculated one from the Alexandria database"}, "values": {"plasma_frequency_eV": 7.09, "rms_fermi_velocity_1e5_m_per_s": 10.7, "resistivity_times_mean_free_path_1e-16_ohm_m2": 11.3, "lowest_plasma_frequency_eV": 6.02, "highest_plasma_frequency_eV": 7.57, "resistivity_times_mean_free_path_along_best_axis_1e-16_ohm_m2": 9.98, "resistivity_times_mean_free_path_along_worst_axis_1e-16_ohm_m2": 15.3}, "ground_state": {"method": "r²SCAN", "program": "our DFT code", "energy_above_hull_meV_per_atom": 43, "magnetic_order": "none"}, "repeats": [{"of": "a sum over the Fermi surface", "report": ["Fermi surface at 300 K, on the structure that our DFT code relaxed, by BoltzTraP2 on VASP's bands in r²SCAN without spin–orbit coupling.", "The plasma frequency is 7.56 eV in the ab plane and 6.01 along c, with a root mean square of 7.09. The root-mean-square velocity is 10.7 × 10⁵ m/s. On its own k-mesh and at 300 K, this sum has 0.38 states per eV and atom at the Fermi level.", "With one mean free path for all electrons, the resistivity times that path is 9.98 × 10⁻¹⁶ Ω m² in the ab plane and 15.3 along c, with a harmonic mean of 11.3.", "Each run chooses its own uniform k-mesh, which here has 4,608 points, so part of any difference from another run may be the mesh's."], "run_times": {"this_calculation": ["BoltzTraP2, band interpolation and Boltzmann transport, 3 runs (6 atoms): from 12 s (5 bands, 72 irreducible k-points) to 15 s (5 bands, 198 irreducible k-points) on 4 vCPUs (AMD EPYC), summing to 41 s."]}}], "notes_on_the_results": {"notes": ["The plasma frequency is 7.57 eV in the ab plane and 6.02 along c, with a root mean square of 7.09. On their own k-mesh, these sums have 0.38 states per eV and atom at the Fermi level.", "The resistivity times λ is 9.98 × 10⁻¹⁶ Ω m² in the ab plane and 15.3 along c, with a harmonic mean of 11.3.", "The remaining notes are on the crystal's structure and ground state.", "The crystal lies 43 meV per atom above another structure of this formula, one built by analogy with a form of AuIn₂, in space group Fm-3m.", "Another structure of this formula, a measured one (COD 1509415) in space group I4/mcm, lies 24 meV per atom below the crystal."]}, "run_times": {"this_property": ["Our DFT code, r²SCAN single point with band energies, 2 runs (6 atoms, 324 k-points): 13 s (bands at 72 k-points) and 24 s (bands at 198 k-points) on 4 vCPUs (Intel Xeon).", "Our DFT code, r²SCAN single point with band energies, 3 runs (6 atoms, 324 k-points): from 14 s (bands at 320 k-points) to 20 s (bands at 416 k-points) on 16 vCPUs (Intel Xeon), summing to 48 s.", "BoltzTraP2, band interpolation and Boltzmann transport, 3 runs (6 atoms, 5 bands): from 9 s (72 irreducible k-points) to 10 s (416 irreducible k-points) on 4 vCPUs (AMD EPYC), summing to 28 s.", "Together these used 17 vCPU-minutes."]}}